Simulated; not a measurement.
{"formula": "Cs3ScU2Te6", "space_group": "C2/m", "property": "orbital make-up of the electronic states", "method": {"name": "r²SCAN+rVV10, with Löwdin's projections of the states", "program": "our DFT code", "known_error": "In our tests on 61 crystals, our DFT code and VASP agreed within 0.05 eV on a centre and 1 point on a share nine times in ten, but another choice of orbitals often changes a share by 10 to 60% of itself, and typically moves a centre by 0.1 eV, or by 0.3 for an early metal's d and 0.7 for a metal's p."}, "notes": ["Our DFT code projects the states on free atoms' orbitals, made orthogonal by Löwdin's method, and our own script averages over energy, so counts and shares are approximate.", "A shell's centre is the mean energy of the middle 80% of its filled states, over all its element's atoms, and its marks are the means around their 10% and 90% points. Its count includes its share of the bonds, so a formally empty shell has one too.", "Energies are from the valence-band top, and states are counted down to −12 eV, or −17 for Cs 5p, Sc 3d, U 6d, Te 5s and Te 5p. A shell may have gaps between its marks, so its centre is a mean and needn't be a level. Weight in a distant band can pull a mark far out, and the centre too.", "In reality the 5f states of U are much changed by spin–orbit coupling and by correlation, which are left out, so their figures are only a rough guide.", "The shares of the highest filled and the lowest empty state are means over any states that are degenerate with them. Those within 0.3 eV can differ, since a flatter band nearby can outweigh that state.", "The rest of the states lies in shells that aren't named, such as most elements' outer s, or in no orbital, as between the atoms. Most metals' empty p shells aren't projected on, so their neighbours' counts and shares take in part of that weight.", "The empty d shell of Cs isn't projected on, so the other atoms' shares take in part of that weight.", "The d shells of Sc and U are wide enough to take in part of the neighbours' states, so their weight in the filled states can be too high.", "These states are calculated without spin–orbit coupling, which would split Cs 5p and Te 5p.", "The remaining notes are on the crystal's structure and ground state.", "A partly filled 5f shell has several states in r²SCAN, and a calculation can end in one that is up to 0.1 eV per atom above the lowest, with another gap and another ranking of the magnetic orders.", "The ground state's moments on uranium are the spins alone, without the orbital moments that spin–orbit coupling brings. The real moments on uranium, and their order, may be quite different, or they may vanish.", "With spin–orbit coupling a gap in r²SCAN+rVV10 is usually too narrow, unless the bands are inverted, so it needn't be nearer the real one than the gap without.", "r²SCAN+rVV10 can choose the wrong magnetic order, or give one to a crystal that really has none."], "caution": "The crystal's structure or ground state is in some doubt; see the notes after the results.", "values": {"filled_shells": {"Cs 5p": {"electrons_per_atom": 6.0, "centre_eV": -9.89, "lower_mark_eV": -10.4, "upper_mark_eV": -9.7}, "Sc 3d": {"electrons_per_atom": 1.6, "centre_eV": -2.82, "lower_mark_eV": null, "upper_mark_eV": -1.8}, "U 6d": {"electrons_per_atom": 2.0, "centre_eV": null, "lower_mark_eV": null, "upper_mark_eV": -2.2}, "U 5f": {"electrons_per_atom": 3.2, "centre_eV": -0.21, "lower_mark_eV": -1.5, "upper_mark_eV": -0.1}, "Te 5s": {"electrons_per_atom": 1.7, "centre_eV": -11.28, "lower_mark_eV": -11.7, "upper_mark_eV": -10.2}, "Te 5p": {"electrons_per_atom": 4.8, "centre_eV": -2.76, "lower_mark_eV": -3.9, "upper_mark_eV": -1.9}}, "shares_within_0.3_eV_of_the_valence_band_top_percent": {"U 5f": 94, "Te 5p": 2, "U 6d": 1, "Sc 3d": 1, "the rest": 1}, "shares_within_0.3_eV_of_the_conduction_band_bottom_percent": {"U 6d": 39, "Sc 3d": 32, "Te 5p": 6, "U 5f": 5, "the rest": 17}, "shares_of_the_highest_filled_state_percent": {"U 5f": 93, "Te 5p": 6, "Sc 3d": 1}, "shares_of_the_lowest_empty_state_percent": {"U 6d": 45, "Sc 3d": 28, "Te 5p": 5, "the rest": 22}, "other_spins_edge_below_the_valence_band_top_eV": 1.35, "other_spins_edge_above_the_conduction_band_bottom_eV": 0.24, "top_and_bottom_have_opposite_spins": false}, "structure": {"cell": {"a": 7.856, "b": 13.6, "c": 9.23, "beta": 106.5}, "sites": [["Cs", "2a", 0, 0, 0], ["Cs", "4g", 0, 0.3269, 0], ["Sc", "2d", 0, 0.5, 0.5], ["U", "4h", 0, 0.1659, 0.5], ["Te", "4i", 0.2494, 0, 0.6937], ["Te", "8j", 0.221, 0.3423, 0.6903]], "relaxed_in": "r²SCAN+rVV10", "starting_structure": "a calculated one from the Alexandria database"}, "ground_state": {"method": "r²SCAN+rVV10", "program": "our DFT code", "energy_above_hull_meV_per_atom": null, "magnetic_order": "ferromagnetic", "kind_of_order_is_decided_in_this_method": false}, "notes_on_the_results": {"notes": ["Part of U 6d lies far down, among the s bands, which pull its lower mark down to −11.2 eV, and can pull its centre too, which comes out at −3.88 eV, so neither is given as a value.", "Part of Sc 3d lies far down, among the s bands, which pull its lower mark down to −6.6 eV, so that isn't given as a value.", "The highest energy at which Cs 5p holds most of the states is −9.50 eV, and the next band begins 4.95 eV above that.", "The remaining notes are on the crystal's structure and ground state.", "The magnetic order is undecided, since the states that were compared may fill their orbitals differently.", "In r²SCAN+rVV10, a gap as narrow as this crystal's is often half the real one, or less.", "A run with spin–orbit coupling can settle in several states, so it was started both afresh and from the saved density of a run without the coupling. The start from the density gives the values with the coupling, since it ended 13 meV per uranium atom below the fresh start, which had no gap, or one under 0.05 eV. These starts can't rule out a still lower state. Each run that read the density was on our DFT code, and its time includes a repeat of the run that saved it."]}, "run_times": {"this_property": ["Our DFT code, r²SCAN+rVV10 single point with density of states (12 atoms, 100 k-points, 567-point k-mesh for the density of states, spin-polarised): 21 min on 16 vCPUs (Intel Xeon)."]}}